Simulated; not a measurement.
{"formula": "AsSBr", "space_group": "P2_1/c", "property": "electric field gradients and quadrupole couplings", "method": {"name": "r²SCAN+rVV10", "program": "dft", "known_error": "In our tests on 74 crystals, 83 quadrupole couplings of various elements lay typically 10% from the measured ones, and within 25% four times in five, though small ones can be far off."}, "notes": ["The gradients are for atoms at rest. Vzz is the tensor's principal value of largest size. A coupling is the size of eQVzz/h, for the isotope's tabulated quadrupole moment Q (Stone, IAEA, INDC(NDS)-0833, 2021).", "The remaining notes are on the crystal's structure and ground state.", "The gap in r²SCAN+rVV10 is typically 20 to 30% too narrow, by our tests."], "values": {"sites": {"As": {"Vzz_1e21_V_per_m2": -18.1, "asymmetry": 0.58, "isotope": "75As", "quadrupole_coupling_size_MHz": 136, "highest_NQR_line_MHz": 71.7}, "S": {"Vzz_1e21_V_per_m2": -16.2, "asymmetry": 0.66, "isotope": "33S", "quadrupole_coupling_size_MHz": 27.2, "highest_NQR_line_MHz": 14.5}, "Br": {"Vzz_1e21_V_per_m2": 47.6, "asymmetry": 0.13, "Vzz_axis": "towards a neighbouring As", "isotope": "79Br", "quadrupole_coupling_size_MHz": 355, "highest_NQR_line_MHz": 178}}}, "structure": {"cell": {"a": 8.374, "b": 4.098, "c": 12.841, "beta": 134.98}, "sites": [["As", "4e", 0.0032, 0.1555, 0.3615], ["S", "4e", 0.2191, 0.0388, 0.3192], ["Br", "4e", 0.3052, 0.4824, 0.5789]], "relaxed_in": "r²SCAN+rVV10", "starting_structure": "a calculated one from the Open Quantum Materials Database"}, "ground_state": {"method": "r²SCAN+rVV10", "program": "dft", "energy_above_hull_meV_per_atom": 0, "magnetic_order": "none"}, "notes_on_the_results": {"notes": ["Among the atoms of Br, Vzz lies along 2 different directions.", "By Löwdin's projections, Br's p orbital along the axis of Vzz holds 1.44 electrons, and the two across it 1.91 each on average. These counts move charge from anions to cations, so they compare only between sites with like neighbours, and to about 0.03 electron. In our tests such counts followed large changes of a gradient, but not always those of about 10%."]}, "run_times": {"this_property": ["r²SCAN+rVV10 single point with electric field gradients (12 atoms, 120 k-points): 9 s on 16 vCPUs (AMD EPYC).", "r²SCAN+rVV10 single point (12 atoms, 120 k-points): 9 s on 16 vCPUs (AMD EPYC).", "Together these used 4.8 vCPU-minutes."]}}